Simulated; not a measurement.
{"film": "amorphous In–Ga–Zn oxide (In:Ga:Zn = 2:3:1)", "defect": "one added H", "method": "Plane-wave PAW DFT in VASP 6.6.1, with the potentials In_d, Ga_d_GW, Zn, O and H, at 450 eV, in a periodic amorphous cell of about 72 metal atoms, made self-consistent at the one k-point (¼, ¼, ¼). Each run begins with a rough one in PBEsol, which in a charged cell gives a BRMIX warning, as it starts from neutral atoms. Every run is a single point at a structure that r²SCAN relaxed in our DFT code, in a cell that a learned potential had quenched. A defect's structure is a minimum from a search about one site. It needn't be the lowest there, nor its charge the stable one. The cell has one defect for about 100 O, and a uniform background cancels any charge. Its O are matched to the perfect film's by the least movement, which also names any vacant site, and a distance from the defect is from the nearest of that site and its H. r²SCAN and LAK are meta-GGAs, and HSE06 is a screened hybrid. A quadrupole coupling, as NMR sees it, is C_Q = eQV_zz/h, where V_zz is the largest principal value in size of the electric field gradient at the nucleus, with the atoms at rest and no spin. η is that tensor's asymmetry, from 0 to 1, and near 1 the sign of C_Q means little. Q is 2.85783 for ²H, −25.58 for ¹⁷O, 772 for ¹¹⁵In, 107 for ⁷¹Ga and 122 for ⁶⁷Zn, in mb (Pyykkö, Mol. Phys. 116, 1328, 2018), the last good to 8%. The cores are frozen, so their polarisation is left out. The atoms described are any H, any hydroxyl's O, the nearest metal to any H on metal and, where electrons are trapped, the nearby metal or pair of metals whose spheres gain most s electrons in r²SCAN. Beside an H, those must also match the metals that hold the electrons in our DFT code. If that leaves no O or no metal, the most changed one is added, which is that within 4 Å whose 1s level the defect moves most, up or down. In, Ga and Zn count as bonded to O within 2.65, 2.35 and 2.5 Å, and to H within 2.45, 2.2 and 2.25, and H to O within 1.3.", "film's_making": "The film is modelled by 8 cubic, periodic and stoichiometric cells of 174 atoms, with no surface and no hydrogen of their own. A learned potential cooled each from a melt, at 10 K/ps from 1,900 to 700 K, at no pressure. r²SCAN relaxed the cells to zero pressure, though a cube keeps a shear stress of about 1 GPa, and aged them: it put a vacancy (neutral, and +2) or a proton at each O, or a hydride beside each metal atom, relaxed, undid that and relaxed again, and kept any form that was over 0.04 eV lower with no O–O or metal–metal bond. A wider search can still find lower ones. A sputtered or ALD film isn't made so, and its structure may differ.", "known_errors": "Against PySCF's r²SCAN with all electrons in 11 small molecules, the gradients at In, Ga and Zn were on average 10 to 12% too small with the usual potentials, and 2 to 4% with semicore ones, which free the next s and p shells. With either they were about 4% too small at O, and 3% too large at H. In four cells of amorphous InGaZnO₄, semicore potentials raised In's by 10%, Ga's by 9% and Zn's by 4%. No value here is corrected for that. In five defects' cells with the usual potentials, a cutoff of 600 eV or four k-points moved an element's in r²SCAN by under 1% on average. No larger cell was tried, and no second code has repeated a film.", "lab_check": "Against seven measured couplings of Zn, Ga and O in crystalline oxides and hydroxides, r²SCAN's median miss was 20%, which misses our bar of 15%, LAK's 20% and HSE06's 18%. r²SCAN's were 20 to 26% too small at three Ga, 43% at the one Zn, and up to 17% too large at three O. With semicore potentials, which we tried afterwards, its median miss was 18%. We found none at In or H, or in a film.", "series": "Quadrupole couplings: added H atoms in amorphous In–Ga–Zn oxide (In:Ga:Zn = 2:3:1)", "cell": {"name": "cell 4, site 168", "atoms_with_no_defect": "In24 Ga36 Zn12 O102", "side_Å": 13.04, "film's_density_g/cm³": 5.81}, "charge": "−1", "hydrogen_is": "a hydroxyl", "atoms_within_4_Å_of_the_defect_or_described_below,_by_their_numbers_in_this_cell,_xyz_in_Å": "H 174: 0.00 0.00 0.00; O 137: 0.17 0.61 0.75; O 140: -0.74 -0.81 -1.49; Ga 50: -2.09 0.28 -0.93; In 21: 0.08 2.80 -0.18; In 15: 1.56 -0.70 2.22; O 168: -1.62 2.06 -1.04; O 141: -2.71 0.04 0.89; In 16: -1.20 0.46 2.59; O 148: 1.89 0.70 -2.08; O 99: 2.84 -0.48 0.64; Ga 42: 2.75 0.94 -0.50; Zn 61: 0.38 -0.05 -2.99; Zn 66: -0.30 -2.71 -1.34; O 135: -0.30 -1.49 2.63; Zn 67: -0.62 -2.86 1.26; O 100: 2.15 2.55 0.24; O 132: 0.97 1.24 3.18; In 6: 1.73 -3.81 -0.01", "about_this_form": ["Its H is bonded as at charge +1, and metals nearby trap the two further electrons. Except in Ga-rich films with no In, such forms nearly always lie over their site's form at +1 in HSE06, even with the Fermi level at the conduction edge.", "The film doesn't go back once this defect is undone, so its changes include a lasting rearrangement."], "nuclei": [{"nucleus": "²H of atom 174", "is": "a hydroxyl's H", "neighbours_(and_how_many_O_each_metal_has)": "nearest O at 0.983 and 1.84 Å; its O has In at 2.29 Å (6 O), In at 2.38 Å (5 O), In at 2.41 Å (6 O)", "C_Q_MHz": {"r²SCAN": 0.235, "LAK": 0.234, "HSE06": 0.236}, "η": {"r²SCAN": 0.04, "LAK": 0.04, "HSE06": 0.04}}, {"nucleus": "¹⁷O of atom 137", "is": "a hydroxyl's O", "neighbours_(and_how_many_O_each_metal_has)": "In at 2.29 Å (6 O), In at 2.38 Å (5 O), In at 2.41 Å (6 O); H at 0.983 Å", "from_the_defect_Å": 0.98, "in_the_perfect_film": "Zn at 1.94 Å (4 O), Zn at 2.05 Å (5 O), In at 2.06 Å (5 O), In at 2.35 Å (5 O)", "moved_from_there_Å": 3.41, "in_the_perfect_film_in_r²SCAN": {"C_Q_MHz": -3.16, "η": 0.89}, "C_Q_MHz": {"r²SCAN": -5.44, "LAK": -5.76, "HSE06": -5.42}, "η": {"r²SCAN": 0.43, "LAK": 0.39, "HSE06": 0.45}}, {"nucleus": "¹¹⁵In of atom 6", "is": "a metal with a share of the trapped electrons", "neighbours": "O at 2.12, 2.19, 2.24 and 2.45 Å; nearest metal Zn at 2.67 Å", "from_the_defect_Å": 4.18, "in_the_perfect_film": "O at 2.05, 2.06, 2.12, 2.19 and 2.41 Å; nearest metal Zn at 2.91 Å", "moved_from_there_Å": 0.8, "s_electrons_gained_in_r²SCAN": 0.1, "in_the_perfect_film_in_r²SCAN": {"C_Q_MHz": -260, "η": 0.98}, "C_Q_MHz": {"r²SCAN": 268, "LAK": -271, "HSE06": -286}, "η": {"r²SCAN": 0.96, "LAK": 1.0, "HSE06": 1.0}}, {"nucleus": "⁶⁷Zn of atom 66", "is": "a metal with a share of the trapped electrons", "neighbours": "O at 1.90, 1.96 and 2.08 Å; nearest metal Zn at 2.62 Å", "from_the_defect_Å": 3.04, "in_the_perfect_film": "O at 1.88, 1.97, 2.05, 2.08 and 2.50 Å; nearest metal In at 2.91 Å", "moved_from_there_Å": 0.31, "s_electrons_gained_in_r²SCAN": 0.06, "in_the_perfect_film_in_r²SCAN": {"C_Q_MHz": -23.2, "η": 0.37}, "C_Q_MHz": {"r²SCAN": -16.5, "LAK": -16.3, "HSE06": -16.9}, "η": {"r²SCAN": 0.72, "LAK": 0.81, "HSE06": 0.8}}], "other_atoms_within_4_Å": {"columns": "the atom (and its neighbours), its distance from the defect in Å, C_Q in MHz in the perfect film in r²SCAN, the same here in r²SCAN, LAK and HSE06, and η here in r²SCAN", "rows": ["O 140 (GaZn2) 1.84 5.50 4.95 4.64 5.07 0.66", "Ga 50 (4 O) 2.30 -17.8 -14.7 -14.9 -15.7 0.82", "In 21 (5 O, was 4 O) 2.80 -315 -301 -299 -320 0.08", "In 15 (6 O, was 5 O) 2.80 -294 -329 -328 -346 0.59", "O 168 (In2Ga) 2.82 4.46 4.13 3.85 4.36 0.66", "O 141 (InGa2Zn) 2.86 2.79 2.82 2.65 2.94 0.35", "In 16 (6 O, was 5 O) 2.89 318 279 277 294 0.74", "O 148 (GaZn2) 2.90 4.67 4.47 4.07 4.69 0.64", "O 99 (InGa2) 2.95 6.08 5.09 4.68 5.36 0.31", "Ga 42 (4 O) 2.95 -9.9 13.9 14.0 14.4 0.32", "Zn 61 (4 O) 3.02 5.0 6.9 7.0 7.1 0.91", "O 135 (In3Zn, was In2Zn) 3.04 3.47 2.09 1.93 2.20 0.12", "Zn 67 (3 O, was 4 O) 3.19 15.4 7.7 8.3 8.2 0.89", "O 100 (In3Ga, was In2Ga) 3.34 4.15 2.14 1.98 2.26 0.66", "O 132 (In3Ga, was In2Ga) 3.55 5.08 1.92 1.79 2.02 0.81"]}, "run_times": ["r²SCAN ground state, with core levels and field gradients, in VASP, 2 runs (174 to 175 atoms): 486 to 665 s each on 16 vCPUs (AMD EPYC, Intel Xeon).", "LAK ground state, with core levels and field gradients, in VASP (175 atoms): 892 s on 16 vCPUs (AMD EPYC).", "HSE06 ground state, with core levels and field gradients, in VASP (175 atoms): 3,578 s on 16 vCPUs (Intel Xeon)."]}